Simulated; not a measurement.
{"formula": "ZrGeTe3", "space_group": "Pnma", "property": "relaxed structure and formation energy", "method": {"name": "r²SCAN+rVV10", "program": "dft", "known_error": "On crystals of molecules or chains in our tests, it missed measured formation enthalpies by 0.07 eV per atom and volumes by 3% on average. Its competing phases and elements may have used any of our builds. Put on one zero, their energies agreed within 0.13 meV per atom in nine of ten, but about one magnetic run in fifty ended in another state."}, "notes": ["A learned potential took the relaxation's first steps, and DFT finished it. No distortion of lower symmetry was looked for, except any that an order of spins or orbitals brings, so the crystal may be unstable against one.", "The values with spin–orbit coupling rest on a further run, with no atom moved. All the others leave it out.", "The hull is built from a list of measured and predicted phases of these elements, in the same method. Most of those were relaxed by a learned potential and then loosely by DFT, which in a few left the potential's cell as it was.", "In our tests the cohesive energies of 22 transition metals missed by 0.4 eV per atom on average, and a compound carries its elements' errors in proportion.", "A label such as Te1 counts that element's sites, in the structure's order.", "The formation energy is relative to ω-Zr (lower in r²SCAN+rVV10 than its usual form), diamond Ge and trigonal Te.", "Our list of phases has no other structure of this formula, so none was compared.", "Its band edges weren't searched for again with spin–orbit coupling, so its gap with that may be too wide. Its two gaps alone don't show whether spin–orbit coupling has inverted the bands.", "With spin–orbit coupling a gap in r²SCAN+rVV10 is usually too narrow, unless the bands are inverted, so it needn't be nearer the real one than the gap without."], "caution": "Some of these results are doubtful; see the notes after them.", "structure": {"cell": {"a": 10.487, "b": 4.021, "c": 15.074}, "sites": [["Zr", "4c", 0.1566, 0.25, 0.0412], ["Ge", "4c", 0.0692, 0.25, 0.6393], ["Te", "4c", 0.0077, 0.25, 0.8802], ["Te", "4c", 0.1697, 0.25, 0.4696], ["Te", "4c", 0.2842, 0.25, 0.2113]], "relaxed_in": "r²SCAN+rVV10", "before_relaxation": {"source": "a calculated one from the Alexandria database", "space_group": "Pnma", "cell": {"a": 10.622, "b": 4.048, "c": 15.64}, "sites": [["Zr", "4c", 0.1535, 0.25, 0.0375], ["Ge", "4c", 0.0657, 0.25, 0.6182], ["Te", "4c", 0.0039, 0.25, 0.8815], ["Te", "4c", 0.1799, 0.25, 0.4593], ["Te", "4c", 0.2967, 0.25, 0.1961]]}}, "values": {"formation_energy_eV_per_atom": -0.621, "energy_above_hull_meV_per_atom": 57, "cohesive_energy_eV_per_atom": 4.13, "band_gap_eV": 0.17, "gap_is_direct": true, "least_direct_gap_eV": 0.17, "density_g_per_cm3": 5.71, "volume_Å3_per_atom": 31.79, "magnetic_order": "none", "formation_energy_with_spin_orbit_eV_per_atom": -0.614, "band_gap_with_spin_orbit_eV": 0.07, "least_direct_gap_with_spin_orbit_eV": 0.07, "dimensions_of_bonding": 1, "is_polar": false, "nearest_neighbours_Å": {"Ge–Te": 2.75, "Zr–Te": 2.89}, "neighbours": {"Zr": "6 Te (2 at 2.89, 2 at 2.90 and 2 at 2.92 Å) [ZrTe₆ octahedron, angles 85 to 93°]", "Ge": "3 Te (2 at 2.75 and 1 at 2.77 Å) [GeTe₃ trigonal pyramid]", "Te1": "3 Zr (1 at 2.89 and 2 at 2.90 Å)", "Te2": "1 Ge at 2.77 Å and 2 Zr at 2.92 Å", "Te3": "2 Ge at 2.75 Å and 1 Zr at 2.89 Å"}, "shortest_distances_of_other_pairs_Å": {"Zr–Ge": 3.81}, "lowest_mixture_of_other_formulas": [{"formula": "ZrGeTe4", "space_group": "Cmc2_1", "share_of_atoms": 0.6, "formation_energy_eV_per_atom": -0.602, "structure_is_from": "the Materials Project"}, {"formula": "ZrTe2", "space_group": "P-3m1", "share_of_atoms": 0.3, "formation_energy_eV_per_atom": -1.057, "structure_is_from": "the Materials Project"}, {"formula": "Ge", "share_of_atoms": 0.1}], "energy_above_that_mixture_meV_per_atom": 57}, "notes_on_the_results": {"notes": ["With a gap as narrow as this crystal's, r²SCAN+rVV10 can put the wrong valley lowest, as it does in Ge.", "Through its 6 Te, Zr shares edges with 4 Zr and 2 Ge. Through its 3 Te, Ge shares edges with 2 Zr, and corners with 2 Ge (Ge–Te–Ge 94°).", "The strongest bonds, judged by their lengths, form chains, and the shortest contact between those is Ge–Te at 3.61 Å.", "No moments survive from a start with parallel spins.", "The band gap is direct, at Γ.", "In r²SCAN+rVV10, a gap as narrow as this crystal's is often half the real one, or less."]}, "run_times": {"relaxation_and_ground_state": ["The learned potential PET-MAD, first guess at the structure, which DFT may not use (20 atoms): 15 s on 4 vCPUs (Intel Xeon).", "r²SCAN+rVV10 single point (20 atoms, 16 k-points, spin-polarised): 14 s on 16 vCPUs (Intel Xeon).", "r²SCAN+rVV10 single point, 4 runs (20 atoms): from 12 s (20 k-points, light settings) to 32 s (20 k-points) on 4 vCPUs (Intel Xeon), summing to 99 s.", "r²SCAN+rVV10 relaxation (20 atoms, 60 k-points, 8 steps): 5 s on one H100 GPU.", "r²SCAN+rVV10 relaxation (20 atoms, 60 k-points, 2 steps): 72 s on 4 vCPUs (AMD EPYC).", "r²SCAN+rVV10 single point with band energies (20 atoms, 32 k-points, bands at 64 k-points): 28 s on 16 vCPUs (AMD EPYC).", "r²SCAN+rVV10 single point with band energies, 2 runs (20 atoms, 32 k-points): 26 s (bands at 10 k-points) and 52 s (bands at 22 k-points) on 4 vCPUs (Intel Xeon 6975P-C).", "r²SCAN+rVV10+SOC single point with band energies (20 atoms, 20 k-points, bands at 10 k-points): 62 s on 16 vCPUs (Intel Xeon).", "Together these used 45 vCPU-minutes and 5 s of an H100."]}}